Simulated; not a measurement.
{"formula": "RbLiY2Se4", "space_group": "Cmcm", "property": "relaxed structure and formation energy", "method": {"name": "r²SCAN+rVV10", "program": "dft"}, "notes": ["A learned potential took the relaxation's first steps, and DFT finished it. No distortion of lower symmetry was looked for, except any that an order of spins or orbitals brings, so the crystal may be unstable against one.", "The hull is built from a list of measured and predicted phases of these elements, in the same method. Most of those were relaxed by a learned potential and then loosely by DFT, which in a few left the potential's cell as it was.", "In our tests the cohesive energies of 22 transition metals missed by 0.4 eV per atom on average, and a compound carries its elements' errors in proportion.", "A label such as Se1 counts that element's sites, in the structure's order.", "Our list of phases has no other structure of this formula, so none was compared.", "The gap in r²SCAN+rVV10 is typically 20 to 30% too narrow, by our tests."], "values": {"formation_energy_eV_per_atom": -1.985, "energy_above_hull_meV_per_atom": 19, "cohesive_energy_eV_per_atom": 4.73, "band_gap_eV": 1.91, "gap_is_direct": false, "least_direct_gap_eV": 2.02, "density_g_per_cm3": 4.58, "volume_Å3_per_atom": 26.55, "magnetic_order": "none", "dimensions_of_bonding": 3, "is_polar": false, "nearest_neighbours_Å": {"Li–Se": 2.46, "Y–Se": 2.84, "Rb–Se": 3.32}, "neighbours": {"Rb": "8 Se (2 at 3.32, 4 at 3.44 and 2 at 3.93 Å) and 3 Li (2 at 3.76 and 1 at 3.88 Å) [1 more Se at 4.42 Å]", "Li": "4 Se at 2.46 Å [LiSe₄ tetrahedron, angles 107 to 116°]", "Y": "6 Se (1 at 2.84, 3 at 2.85 and 2 at 2.95 Å) [YSe₆ octahedron, angles 83 to 96°]", "Se1": "4 Y at 2.95 Å and 2 Rb at 3.93 Å", "Se2": "2 Li at 2.46 Å (116° apart), 2 Y at 2.85 Å and 2 Rb at 3.32 Å", "Se3": "1 Li at 2.46 Å, 3 Y (1 at 2.84 and 2 at 2.85 Å) and 2 Rb at 3.44 Å"}, "shortest_distances_of_other_pairs_Å": {"Li–Y": 3.48}, "lowest_mixture_of_other_formulas": [{"formula": "LiYSe2", "space_group": "R-3m", "share_of_atoms": 0.5, "formation_energy_eV_per_atom": -1.964, "structure_is_from": "the Materials Project"}, {"formula": "RbYSe2", "space_group": "R-3m", "share_of_atoms": 0.5, "formation_energy_eV_per_atom": -2.043, "structure_is_by_analogy": true}], "energy_above_that_mixture_meV_per_atom": 19}, "structure": {"cell": {"a": 4.181, "b": 14.001, "c": 14.512}, "sites": [["Rb", "4c", 0, 0.1087, 0.25], ["Li", "4c", 0, 0.8316, 0.25], ["Y", "8f", 0, 0.3659, 0.0615], ["Se", "4a", 0, 0, 0], ["Se", "4c", 0, 0.4242, 0.25], ["Se", "8f", 0, 0.2636, 0.6073]], "relaxed_in": "r²SCAN+rVV10", "before_relaxation": {"source": "a calculated one from the Alexandria database", "space_group": "Cmcm", "cell": {"a": 4.22, "b": 14.204, "c": 14.667}, "sites": [["Rb", "4c", 0, 0.1082, 0.25], ["Li", "4c", 0, 0.8316, 0.25], ["Y", "8f", 0, 0.366, 0.0616], ["Se", "4a", 0, 0, 0], ["Se", "4c", 0, 0.4234, 0.25], ["Se", "8f", 0, 0.2623, 0.6062]]}}, "notes_on_the_results": {"notes": ["Through its 4 Se, Li shares edges with 4 Y, and corners with 2 Li (Li–Se–Li 116°) and 2 Y. Through its 6 Se, Y shares edges with 2 Li and 5 Y, and corners with 1 Li and 3 Y (Y–Se–Y 147 to 180°). That count leaves out Rb.", "The formation energy is relative to bcc Rb, bcc Li, hcp Y (ferromagnetic in r²SCAN+rVV10, unlike the real metal; the moments lower that metal by about 40 meV per Y atom) and trigonal Se.", "No moments survive from a start with parallel spins.", "The band gap is indirect, from Γ to the zone-boundary point k = (0, 1, 0). The least direct gap lies at a point near k = (0, 1, 0.33). Here k is in the reciprocal axes of the conventional cell."], "on_the_method": {"known_error": "On compounds with a large volume per atom in our tests, it missed measured formation enthalpies by 0.06 eV per atom and volumes by 1.7% on average. Its competing phases and elements may have used any of our builds. Put on one zero, their energies agreed within 0.13 meV per atom in nine of ten, but about one magnetic run in fifty ended in another state."}}, "run_times": {"relaxation_and_ground_state": ["The learned potential PET-MAD, first guess at the structure, which DFT may not use (16 atoms): 13 s on 4 vCPUs (AMD EPYC).", "r²SCAN+rVV10 single point (16 atoms, 24 k-points, spin-polarised): 39 s on 4 vCPUs (Intel Xeon).", "r²SCAN+rVV10 single point (16 atoms, 96 k-points): 10 s on 16 vCPUs (Intel Xeon).", "r²SCAN+rVV10 relaxation (16 atoms, 24 k-points, 5 steps): 8 s on 16 vCPUs (Intel Xeon).", "r²SCAN+rVV10 single point with band energies, 2 runs (16 atoms, 24 k-points): 12 s (bands at 60 k-points) and 14 s (bands at 20 k-points) on 16 vCPUs (Intel Xeon).", "Together these used 15 vCPU-minutes."]}}